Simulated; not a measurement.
{"formula": "MnGeP2", "space_group": "I-42d", "property": "relaxed structure and ground state", "method": {"name": "RPBE", "program": "dft", "in_general": "The crystal is relaxed with density functional theory in a plane-wave PAW code, using RPBE, a GGA functional, with spin. DFT starts from a learned potential's guess (PET-MAD or PET-OMat) where that lies near the starting structure, and from the starting structure too where the guess goes far. A few collinear magnetic orders are tried wherever a moment survives, and the relaxation keeps the starting symmetry unless such an order lowers it. All this is at 0 K, for perfectly ordered crystals, without zero-point energy, spin–orbit coupling, a Hubbard U or long-range dispersion forces."}, "structure": {"cell": {"a": 5.616, "c": 10.723}, "sites": [["Mn", "4a", 0, 0, 0], ["Ge", "4b", 0, 0, 0.5], ["P", "8d", 0.2558, 0.25, 0.125]], "relaxed_in": "RPBE", "starting_structure": "a calculated one from the Alexandria database", "before_relaxation": {"space_group": "I-42d", "cell": {"a": 5.5, "c": 10.689}, "sites": [["Mn", "4a", 0, 0, 0], ["Ge", "4b", 0, 0, 0.5], ["P", "8d", 0.2387, 0.25, 0.125]]}}, "values": {"volume_Å3_per_atom": 21.14, "density_g_per_cm3": 3.72, "formation_energy_eV_per_atom": -0.137, "band_gap_eV": 0.68, "least_direct_gap_eV": 0.88, "magnetic_order": "antiferromagnetic", "net_spin_moment_μB_per_formula_unit": 0.0, "largest_atomic_spin_moment_μB": 3.65}, "notes_on_the_results": {"notes": ["Relaxed MnGeP₂: space group I-42d, 8 atoms in the primitive cell, 21.14 Å³ per atom, 3.72 g/cm³", "Neighbours: Mn has 4 P at 2.42 Å [MnP₄ tetrahedron]. Ge has 4 P at 2.38 Å [GeP₄ tetrahedron]. P has 2 Ge at 2.38 Å and 2 Mn at 2.42 Å. The shortest Mn–Mn distance is 3.88 Å, Mn–Ge 3.88 Å and Ge–Ge 3.88 Å.", "Formation energy: −0.137 eV per atom, from α-Mn (space group I-43m, taken as ferrimagnetic, unlike the real metal), Ge (space group Fd-3m) and black P (space group Cmce; measured enthalpies usually start from red P or else from white P, which lies higher).", "Magnetism: antiferromagnetic, with no net moment. Spins are opposed in all of the Mn–Mn pairs at 3.88 Å and in none at 5.62 Å. The spins form alternating (001) layers, 2.7 Å apart. The moments within atomic spheres, whose radii are about 0.4 of each atom's shortest bond and so grow with it, are Mn ±3.65 μB.", "This is the lowest state found from six collinear starts. On the structure relaxed from parallel spins, rougher runs with fewer k-points give the states these energies in meV per Mn, by the share of Mn–Mn pairs that are opposed: this order (all at 3.93 Å and none at 5.65 Å), −232; 3/4 at 3.93 Å and half at 5.65 Å, −191; half at 3.93 Å and all at 5.65 Å, −127; half at 3.93 Å and none at 5.65 Å, −126; parallel, 0. With each relaxed and with the full k-points, this state lies 248 meV per Mn below parallel spins. The list leaves out further states, from −96 up. In the list, the states at −127, −126 and 0 are metals.", "Band gap (RPBE): 0.68 eV, indirect, from the zone-boundary point k = (0.5, 0.5, 0.5) to the zone-boundary point k = (0, 0, 1). The least direct gap is 0.88 eV, at a point near k = (0.1, 0.01, 0.99). Here k is in the reciprocal axes of the conventional cell."]}, "run_times": {"this_calculation": ["The learned potential PET-OMat, first guess at the structure, which DFT may not use (8 atoms): 13 s on 4 vCPUs (AMD EPYC).", "RPBE single point, 7 runs (spin-polarised): from 10 s (8 atoms, 75 k-points) to 34 s (8 atoms, 600 k-points) on 4 vCPUs, summing to 2.2 min.", "RPBE single point, 3 runs (16 atoms, 128 k-points, spin-polarised, light settings): 7 to 9 s each on 16 vCPUs (AMD EPYC), summing to 25 s.", "RPBE relaxation, 2 runs (8 atoms, spin-polarised): 20 s (5×5×5 k-mesh, 5 steps) and 24 s (245 k-points, 6 steps) on 4 vCPUs.", "RPBE relaxation (16 atoms, 128 k-points, spin-polarised, 6 steps): 42 s on 16 vCPUs (AMD EPYC).", "RPBE single point with band energies (8 atoms, 245 k-points, bands at 127 k-points, spin-polarised): 10 s on 16 vCPUs (AMD EPYC).", "RPBE single point with band energies, 2 runs (8 atoms, 245 k-points, spin-polarised): 11 s (bands at 15 k-points) and 14 s (bands at 25 k-points) on 4 vCPUs (AMD EPYC).", "Together these used 35 vCPU-minutes."]}}